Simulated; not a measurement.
{"material": "amorphous Al₇₃Mg₂₇ oxide", "nominal_atomic_percent": {"Al": 30.87, "Mg": 11.42, "O": 57.72}, "how_its_cells_were_made": "The learned potential PET-MAD-S 1.6 cooled 6 melts of about 97 atoms (starting temperature 3000 to 3600 K) at 65 to 80 K/ps, with its pressure corrected to DFT's, to 45% of their starting temperature, and then to 300 K in a few ps. VASP, in r²SCAN+rVV10 without spin, then relaxed each glass's atoms and volume at 0 K. Springs kept the hot anions from pairing. So fast a quench leaves more disorder than a real glass has, and the composition may really crystallise or unmix.", "cell": "Number 4 of 6. One cell's values scatter about the glass's.", "atoms_in_the_cell": {"Al": 30, "Mg": 11, "O": 56}, "structure": {"method": "A learned potential's quench, last relaxed in r²SCAN+rVV10 by our DFT code.", "cubic_cell_side_angstrom": 10.209, "positions_angstrom": {"Al": [[9.89, 3.09, 6.37], [7.68, 9.67, 3.02], [1.02, 3.24, 1.94], [6.03, 3.49, 1.66], [4.82, 4.24, 4.4], [5.19, 1.3, 3.63], [9.06, 5.26, 8.19], [0.1, 9.71, 9.47], [2.43, 0.98, 10.15], [8.32, 6.85, 3.28], [2.71, 8.24, 1.15], [7.83, 4.38, 4.46], [0.8, 3.26, 9.18], [8.4, 4.72, 1.36], [4.08, 9.02, 6.56], [10.13, 9.05, 4.85], [4.08, 3.42, 9.25], [3.58, 7.09, 4.09], [6.27, 5.32, 9.21], [8.54, 1.72, 1.34], [1.01, 6.16, 2.9], [5.73, 0.44, 0.65], [6.46, 7.53, 5.12], [2.53, 2.45, 4.82], [2.13, 7.85, 7.71], [8.76, 8.21, 7.28], [5.25, 1.07, 8.24], [4.61, 7.58, 9.55], [8.33, 1.18, 8.56], [6.57, 3.36, 7.04]], "Mg": [[2.8, 0.09, 3.08], [7.31, 0.27, 5.96], [0.2, 9.28, 2.12], [5.28, 8.67, 2.18], [0.97, 0.5, 6.91], [3.56, 5.24, 1.58], [10.06, 1.47, 4.14], [7.74, 8.01, 0.24], [3.17, 4.82, 7.21], [0.64, 6.14, 5.69], [0.1, 6.96, 0.02]], "O": [[9.49, 8.78, 0.48], [9.06, 8.48, 3.51], [6.78, 1.91, 1.31], [10.04, 7.86, 6.12], [1.4, 0.57, 8.82], [4.45, 5.68, 3.43], [9.85, 4.81, 6.71], [9.72, 5.75, 3.7], [8.83, 6.97, 8.55], [3.51, 8.31, 2.82], [3.68, 1.14, 4.56], [1.54, 2.34, 3.32], [1.09, 9.81, 3.83], [7.48, 1.86, 7.12], [7.37, 4.68, 7.93], [3.93, 8.0, 8.01], [7.02, 4.39, 0.31], [9.44, 3.28, 1.67], [4.65, 5.08, 8.59], [9.01, 0.67, 2.63], [8.95, 3.08, 4.89], [2.31, 9.22, 6.53], [2.43, 3.56, 8.54], [6.25, 7.01, 9.66], [7.3, 4.35, 2.76], [1.15, 7.45, 1.72], [4.09, 1.4, 9.65], [5.13, 3.01, 3.2], [7.29, 8.47, 6.34], [1.95, 6.6, 4.31], [4.52, 3.8, 0.73], [6.28, 3.95, 5.41], [6.62, 0.6, 9.24], [4.68, 0.48, 2.19], [1.16, 2.2, 5.9], [2.02, 9.95, 1.16], [9.21, 1.12, 10.09], [8.52, 6.48, 1.48], [6.68, 8.0, 3.41], [3.46, 6.8, 0.44], [9.41, 0.26, 5.59], [9.1, 9.77, 8.09], [5.18, 0.1, 6.82], [1.71, 4.82, 2.03], [9.79, 2.49, 8.05], [4.56, 9.06, 0.31], [2.0, 6.28, 7.07], [1.53, 2.46, 0.46], [10.03, 4.78, 9.62], [7.51, 6.13, 4.8], [5.15, 2.78, 7.88], [4.68, 7.77, 5.35], [1.2, 8.2, 9.13], [6.94, 9.45, 1.4], [6.65, 0.45, 4.13], [3.41, 3.89, 5.38]]}}, "density": {"method": "The volume that VASP's r²SCAN+rVV10 gave after the learned potential's quench.", "known_error": "It was 4% from the measured density (root mean square) in 45 oxide glasses and dense films.", "g_per_cm3": 3.08}, "thermal_conductivity": {"method": "Calculated by the harmonic theory of Allen and Feldman, in r²SCAN+rVV10 without spin, by our plane-wave PAW DFT code. That relaxed the cell's atoms again at its volume, to 0.003 eV/Å, and found its force constants by perturbation theory, at 500 eV and Γ. They were interpolated to 4×4×4 wavevectors, with the long-ranged forces of the Born charges. A mode's diffusivity sums its couplings to the others by the heat flux, and we gave that sum's delta function a Gaussian's standard deviation of 1.5 meV, which is four spacings of the lower half of the modes. The modes have Bose–Einstein statistics, and the structure is frozen at every temperature. Anharmonicity, the long free paths of sound waves, any electrons' heat and a film's interfaces are left out.", "known_error": "It usually reads low, and it failed its check on films. For about 55 bulk oxide glasses at room temperature, it gave a median 0.8 of the measured value, and 0.65 to 1.1 for eight in ten. About a quarter of those were measured as diffusivities, which we multiplied by our own heat capacities. For 19 oxide and nitride films the median was 0.8 too, but that range was 0.5 to 1.6, and it predicted the changes between one laboratory's films no better than assuming none. In–Zn and In–Ga–Zn oxides read 0.45 to 0.75, and no oxide of Hf or Zr could be checked. Other temperatures are nearly unchecked, and the cold values can be much lower still, as Si₃N₄'s was at 100 K.", "at_300_k_w_per_m_k": 1.53, "along_x_y_and_z_at_300_k_w_per_m_k": [1.61, 1.49, 1.5], "by_temperature_w_per_m_k": {"100 K": 0.602, "150 K": 0.953, "200 K": 1.21, "250 K": 1.4, "300 K": 1.53, "400 K": 1.7, "500 K": 1.8, "600 K": 1.86}}, "dielectric_response": {"method": "Perturbation theory in r²SCAN+rVV10 by our DFT code, on a shifted 2×2×2 mesh, with the ions' part from the harmonic modes at Γ. One soft mode can dominate that part in a cell.", "known_error": "These weren't themselves checked against measurements. In 356 oxide cells both constants were a median 2% above those of a method in VASP, whose static constant erred by about 25% against measured oxides. That one was 1.6 to 1.8 times too high for five of nine films with much La or Zr, and only 0.4 to 0.6 of the four highest measured constants, those of Nb₂O₅, SrTa₂O₆, LaLuO₃ and a bismuth borate.", "electronic_dielectric_constant": 2.8, "static_dielectric_constant": 9.11, "mean_born_charges_e": {"Al": 2.68, "Mg": 2.01, "O": -1.83}}, "run_times": ["r²SCAN+rVV10 relaxation, perturbation theory with a field and Allen–Feldman sums in our DFT code (97 atoms): 372 s on 16 vCPUs (AMD EPYC)."]}